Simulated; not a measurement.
{"formula": "C22H28I2N4Ni", "space_group": "P-1", "property": "refractive index and optical absorption", "method": {"name": "r²SCAN+rVV10 by independent particles, moved to HSE06's gap, without excitons, local fields, phonons or spin–orbit coupling", "program": "dft", "known_error": "In our tests on three crystals of molecules or rare-gas atoms the refractive index was 6 to 9% too high, partly because their relaxed cells are denser than the measured ones."}, "notes": ["If p, d or f levels of I form a band edge, spin–orbit coupling mixes them, which can brighten a weak or forbidden transition, though not one that parity forbids, and can shrink the spread between polarisations.", "The onsets rest on HSE06's gap, which is too narrow in such crystals, and leave out excitons, which lower a real edge and so take back much of that error, or reverse it. In our two tests, that gap lay 0.3 and 0.4 eV above the measured edge of absorption.", "Coordinates of k are in the reciprocal axes of the conventional cell.", "The remaining notes are on the crystal's structure and ground state.", "In a crystal of molecules, the gap in r²SCAN+rVV10 was typically 35 to 45% narrower than by G₀W₀ in our tests."], "caution": "Some of these results are doubtful; see the notes after them.", "values": {"refractive_index_at_long_wavelengths": 1.75, "electronic_permittivity": 3.06, "refractive_index_at_589_nm": 1.79, "refractive_index_at_589_nm_by_polarisation": {"at 34° from b": 1.69, "at 52° from a": 1.78, "at 35° from c": 1.88}, "birefringence_at_long_wavelengths": 0.178, "birefringence_at_589_nm": 0.191, "abbe_number": 30, "onset_of_direct_absorption_at_1_per_μm_eV": 4.69, "onset_above_band_gap_eV": 0.71, "onset_of_direct_absorption_at_10_per_μm_eV": 5.13, "direct_absorption_at_589_nm_per_μm": 0, "efficiency_of_an_ideal_solar_cell_0.5_μm_thick_by_direct_absorption_percent": 0.0}, "structure": {"cell": {"a": 8.06, "b": 8.732, "c": 9.794, "alpha": 111.12, "beta": 110.77, "gamma": 96.21}, "sites": [["N", "2i", 0.0428, 0.1741, 0.3282], ["N", "2i", 0.2107, 0.8161, 0.8432], ["H", "2i", 0.1189, 0.3042, 0.6663], ["H", "2i", 0.1045, 0.5682, 0.2415], ["H", "2i", 0.1957, 0.0313, 0.4289], ["H", "2i", 0.1953, 0.6303, 0.006], ["H", "2i", 0.2692, 0.0996, 0.3038], ["H", "2i", 0.3135, 0.2492, 0.5009], ["H", "2i", 0.3423, 0.9429, 0.0903], ["H", "2i", 0.3664, 0.5773, 0.9387], ["H", "2i", 0.3874, 0.5502, 0.432], ["H", "2i", 0.3891, 0.2207, 0.7785], ["H", "2i", 0.4653, 0.6644, 0.7274], ["H", "2i", 0.4875, 0.8719, 0.9955], ["H", "2i", 0.4707, 0.6064, 0.2192], ["H", "2i", 0.4318, 0.8102, 0.285], ["Ni", "1a", 0, 0, 0], ["C", "2i", 0.0059, 0.6878, 0.4187], ["C", "2i", 0.0489, 0.7483, 0.5823], ["C", "2i", 0.0565, 0.8703, 0.8311], ["C", "2i", 0.1322, 0.6173, 0.3682], ["C", "2i", 0.2121, 0.7407, 0.6924], ["C", "2i", 0.2155, 0.136, 0.395], ["C", "2i", 0.2942, 0.6078, 0.4778], ["C", "2i", 0.3382, 0.6698, 0.6424], ["C", "2i", 0.3368, 0.6778, 0.0255], ["C", "2i", 0.353, 0.8362, 0.9949], ["C", "2i", 0.4706, 0.7208, 0.1978], ["I", "2i", 0.1597, 0.2591, -0.0006]], "relaxed_in": "r²SCAN+rVV10", "starting_structure": "a measured one from the Crystallography Open Database"}, "ground_state": {"method": "r²SCAN+rVV10", "program": "dft", "energy_above_hull_meV_per_atom": 143, "magnetic_order": "none"}, "notes_on_the_results": {"notes": ["Every transition is moved up by 1.76 eV, which makes the least direct gap 4.01 eV, as in HSE06. The band gap in HSE06 is 3.98 eV, and without phonons nothing is absorbed between the two.", "The transition across r²SCAN+rVV10's least direct gap, at a point near k = (−0.28, 0.19, 0.3), is forbidden or nearly so: its Kane energy 2|p|²/m is under 0.01 eV. The first transition at that point whose mean Kane energy is 1 eV or more lies 1.73 eV higher.", "Direct absorption that is under 1 per μm, but can still matter in a thick piece, begins at the least direct gap of 4.01 eV.", "Some polarisation reaches 1 per μm at 4.66 eV, and at 5.45 eV all of them do, a spread of 0.79 eV. The first polarisation lies at 23° from c and the last at 40° from a, 73° apart. In between, the strongest absorption falls back to 0.56 per μm, at 4.76 eV.", "Up to 11 eV, the mean ε₂, smoothed by 0.1 eV, has 5 peaks, of which the lowest in energy and the most prominent are 1.2 at 5.2 eV, 5.9 at 6.4 eV, 3.4 at 7.1 eV and 2.7 at 9.4 eV.", "Spin–orbit coupling, which is left out, narrows the least direct gap by 0.17 eV, and may move the onsets by as much.", "The remaining notes are on the crystal's structure and ground state.", "Its volume ends 6% smaller than in the measured structure from which it began. The calculation leaves out thermal and zero-point expansion."]}, "run_times": {"this_property": ["HSE06 single point with band energies (57 atoms, 3×3×3 k-mesh, bands at 8 k-points): 54 s on 32 vCPUs (Intel Xeon).", "r²SCAN+rVV10 single point with independent-particle optics (57 atoms, 36 k-points, 238 bands, k·p interpolation between the k-points): 32 s on 16 vCPUs (AMD EPYC).", "r²SCAN+rVV10 single point with independent-particle optics (57 atoms, 36 k-points, 1 k-point for the optics, 79 empty bands): 31 s on 16 vCPUs (AMD EPYC).", "Together these used 46 vCPU-minutes."]}}